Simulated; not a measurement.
{"formula": "CaYPtGa", "space_group": "Amm2", "property": "relaxed structure and formation energy", "method": {"name": "r²SCAN", "program": "our DFT code", "known_error": "On alloys and other crystals with few anions or none in our tests, it missed measured formation enthalpies by 0.05 eV per atom and volumes by 1.5% on average. Its competing phases and elements may have used any of our builds. Put on one zero, their energies agreed within 0.13 meV per atom in nine of ten, but about one magnetic run in fifty ended in another state."}, "notes": ["A learned potential took the relaxation's first steps, and DFT finished it. No distortion of lower symmetry was looked for, except any that an order of spins or orbitals brings, so the crystal may be unstable against one.", "The values with spin–orbit coupling rest on a further run, with no atom moved. All the others leave it out. In our tests on six compounds, our DFT code and VASP differed by 0.01 eV per atom on average in the coupling's effect on the formation energy.", "The hull is built from a list of measured and predicted phases of these elements, in the same method. Most of those were relaxed by a learned potential and then loosely by DFT, which in a few left the potential's cell as it was.", "In our tests the cohesive energies of 22 transition metals missed by 0.4 eV per atom on average, and a compound carries its elements' errors in proportion.", "The states at the Fermi level are averaged over about 0.1 eV.", "The formation energy is relative to fcc Ca, hcp Y (ferromagnetic in r²SCAN, unlike the real metal; the moments lower that metal by about 40 meV per Y atom), fcc Pt and α-Ga.", "Our list of phases has no other structure of this formula, so none was compared."], "structure": {"cell": {"a": 4.102, "b": 4.015, "c": 11.468}, "sites": [["Ca", "2a", 0, 0, 0], ["Y", "2b", 0.5, 0, 0.2907], ["Pt", "2a", 0, 0, 0.7276], ["Ga", "2b", 0.5, 0, 0.5838]], "relaxed_in": "r²SCAN", "before_relaxation": {"source": "a calculated one from the Alexandria database", "space_group": "Amm2", "cell": {"a": 4.183, "b": 3.998, "c": 11.419}, "sites": [["Ca", "2a", 0, 0, 0], ["Y", "2b", 0.5, 0, 0.2915], ["Pt", "2a", 0, 0, 0.7274], ["Ga", "2b", 0.5, 0, 0.582]]}}, "values": {"formation_energy_eV_per_atom": -0.884, "energy_above_hull_meV_per_atom": 70, "cohesive_energy_eV_per_atom": 4.56, "band_gap_eV": 0.0, "states_at_fermi_level_per_eV_per_atom": 0.66, "unenhanced_sommerfeld_coefficient_mJ_per_K2_per_mol_of_atoms": 1.56, "density_g_per_cm3": 6.92, "volume_Å3_per_atom": 23.61, "magnetic_order": "none", "formation_energy_with_spin_orbit_eV_per_atom": -0.873, "band_gap_with_spin_orbit_eV": 0.0, "states_at_fermi_level_with_spin_orbit_per_eV_per_atom": 0.65, "dimensions_of_bonding": 3, "is_polar": true, "nearest_neighbours_Å": {"Pt–Ga": 2.63, "Y–Pt": 2.96, "Ca–Ga": 3.03}, "neighbours": {"Ca": "4 Ga at 3.03 Å, 3 Pt (1 at 3.12 and 2 at 3.29 Å) and 4 Y at 3.74 Å", "Y": "4 Pt at 2.96 Å, 3 Ga (2 at 3.11 and 1 at 3.36 Å) and 4 Ca at 3.74 Å", "Pt": "2 Ga at 2.63 Å (102° apart), 4 Y at 2.96 Å and 3 Ca (1 at 3.12 and 2 at 3.29 Å)", "Ga": "2 Pt at 2.63 Å (102° apart), 4 Ca at 3.03 Å and 3 Y (2 at 3.11 and 1 at 3.36 Å)"}, "lowest_mixture_of_other_formulas": [{"formula": "YPtGa", "space_group": "Pnma", "share_of_atoms": 0.429, "formation_energy_eV_per_atom": -1.203, "structure_is_from": "the Materials Project"}, {"formula": "Ca7Pt3", "space_group": "Pnma", "share_of_atoms": 0.357, "formation_energy_eV_per_atom": -0.769, "structure_is_by_analogy": true}, {"formula": "YGa", "space_group": "Cmcm", "share_of_atoms": 0.214, "formation_energy_eV_per_atom": -0.764, "structure_is_from": "the Materials Project"}], "energy_above_that_mixture_meV_per_atom": 70}, "notes_on_the_results": {"notes": ["No lower state came from starting with parallel spins."]}, "run_times": {"relaxation_and_ground_state": ["The learned potential PET-MAD, first guess at the structure, which DFT may not use (4 atoms): 15 s on 4 vCPUs (AMD EPYC).", "Our DFT code, r²SCAN single point, 4 runs (4 atoms): from 7 s (324 k-points, light settings) to 12 s (324 k-points, spin-polarised, light settings) on 4 vCPUs, summing to 42 s.", "Our DFT code, r²SCAN relaxation (4 atoms, 420 k-points, 9 steps): 21 s on 4 vCPUs (Intel Xeon).", "Our DFT code, r²SCAN relaxation (4 atoms, 2,304 k-points, 6 steps): 26 s on 16 vCPUs (AMD EPYC).", "Our DFT code, r²SCAN single point with band energies (4 atoms, 480 k-points, bands at 358 k-points): 16 s on 4 vCPUs (Intel Xeon).", "Our DFT code, r²SCAN single point with density of states (4 atoms, 1,500 k-points): 33 s on 4 vCPUs (AMD EPYC).", "Our DFT code, r²SCAN+SOC single point with density of states (4 atoms, 1,500 k-points): 31 s on 16 vCPUs (AMD EPYC).", "Together these used 24 vCPU-minutes."]}}